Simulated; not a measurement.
{"formula": "SrAuAl", "space_group": "P2_13", "property": "Mössbauer parameters", "of": {"nucleus": "197Au"}, "method": {"name": "r²SCAN", "program": "dft", "known_error": "Those of linear gold(I) were 11 to 38% too small, and those of square-planar gold(III) up to 1.9 mm/s off, most of all where the measured one is near zero."}, "notes": ["Spin–orbit coupling is left out, which can move the gradients at and beside Au. In our tests it moved some heavy elements' by next to nothing, and Bi's in Bi₂Se₃ by over half.", "The line was fitted to shifts from −1.47 to +2.45 mm/s, so one outside that range may be further off."], "structure": {"cell": {"a": 6.829}, "sites": [["Sr", "4a", 0.1062, 0.1062, 0.1062], ["Au", "4a", 0.8291, 0.8291, 0.8291], ["Al", "4a", 0.4098, 0.4098, 0.4098]], "relaxed_in": "r²SCAN", "starting_structure": "a calculated one from the Alexandria database"}, "values": {"sites": {"Au": {"isomer_shift_mm_per_s": null, "quadrupole_splitting_mm_per_s": 3.64, "Vzz_1e21_V_per_m2": 34.3, "asymmetry": 0, "Vzz_axis": "along ⟨111⟩"}}}, "ground_state": {"method": "r²SCAN", "program": "dft", "energy_above_hull_meV_per_atom": 0, "magnetic_order": "none"}, "notes_on_the_results": {"notes": ["The parameters are for atoms at rest. Velocities are for the γ ray of 77.3 keV. The splitting has the sign of eQVzz, for the ground level's tabulated quadrupole moment Q of +547 mb (Stone, IAEA, INDC(NDS)-0833, 2021).", "At Au the isomer shift comes out as +6.31 mm/s.", "By Löwdin's projections in the DFT code, Au's d orbitals hold 9.59 electrons, and dxy + dx²−y² − (dxz + dyz)/2 − dz² is −0.09, with z along the axis of Vzz. These counts move charge from anions to cations, so they compare only between sites with like neighbours, and to about 0.03 electron. A positive imbalance makes Vzz more positive, but uneven p orbitals, which aren't counted, often outweigh it.", "The isomer shift is against a source in Pt, from the density at the nucleus by a straight line that is fitted to the measured shifts of 12 sites. It misses those by nearly a fifth of their range, so the shift isn't given as a value."]}, "run_times": {"this_property": ["r²SCAN single point with electric field gradients (12 atoms, 686 k-points): 58 s on 4 vCPUs (Intel Xeon).", "r²SCAN single point with electric field gradients on a coarser k-mesh as a check (12 atoms, 250 k-points): 25 s on 4 vCPUs (Intel Xeon).", "r²SCAN single point (12 atoms, 250 k-points): 22 s on 4 vCPUs (AMD EPYC).", "Together these used 7.0 vCPU-minutes."]}}